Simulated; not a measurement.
{"formula": "KNiP3O9", "space_group": "R3", "property": "lattice thermal conductivity", "of": {"temperature_K": 600}, "method": {"name": "the phonons' Boltzmann equation with three-phonon, four-phonon and isotope scattering but none by spins, and wave-like tunnelling between branches, on forces from r²SCAN+U", "program": "The DFT code, phono3py 4.13 and FourPhonon 1.3, with our own scripts for the force constants", "known_error": "In our test of r²SCAN near 300 K on 44 crystals that are bonded in three dimensions, it lay typically 13% above single crystals' measured values and 50% above polycrystals', and one in ten was off by a factor of 2. None of those was a metal or a magnet, or held hydrogen."}, "notes": ["The conductivity is a mean over directions, for the perfect lattice as it is at 0 K, whether or not that survives to this temperature.", "The force constants were fitted to the forces in 100 randomly displaced supercells, with Born charges found by perturbation theory with PBEsol+U, on the crystal as relaxed in that, with a U of 6.2 eV on Ni.", "The forces are those of the ferromagnetic state that was calculated, at 0 K. Heat that the spins carry is left out, and so is their scattering of phonons. That scattering would lower the lattice's part, above all where the spins are disordered. In our test at 300 K, MnF₂, MnO and MnTe, and NiO and Fe₂O₃ with a U, came out at 0.7 to 1.4 times their measured conductivities, but Cr₂O₃ at 3.4 times.", "The strongest bonds set the cubic forces' share, which says little of a loosely held atom.", "The carriers' medians are weighted by the heat that each mode carries, and that of the free path needn't be the product of the other two. These medians follow whichever modes still carry the heat, so more scattering can raise them.", "Branches are counted from the lowest at each wavevector.", "The phonons' mesh has 525 wavevectors, and a listed mode's share of the heat is that of all its equivalent wavevectors together. The modes nearest Γ also stand for the longer waves that the mesh misses, so their shares, and those of the lowest frequencies, depend on the mesh. The four-phonon rates are sampled at random, so the lifetime and share of a mode that is scattered mostly that way can be far off.", "Tunnelling between branches is in the conductivity, and is left out of the shares of the heat and of the medians.", "An element's sites are numbered in the order in which the structure lists them.", "The heat capacity and the diffusivity too are the vibrations' alone.", "Wavevectors q are in the reciprocal axes of the conventional cell. After ≡ comes the shortest equivalent one.", "The remaining notes are on the crystal's structure and ground state.", "In our tests on oxides of divalent Mn or Ni, the gap in r²SCAN with a U was mostly too narrow, by up to 1.8 eV.", "r²SCAN+U can choose the wrong magnetic order, or give one to a crystal that really has none."], "caution": "The crystal's structure or ground state is in some doubt; see the notes after the results.", "structure": {"cell": {"a": 10.107, "c": 6.968}, "sites": [["K", "3a", 0, 0, 0], ["Ni", "3a", 0, 0, 0.4922], ["P", "9b", 0.1051, 0.7615, 0.3592], ["O", "9b", 0.0538, 0.7016, 0.5742], ["O", "9b", 0.0778, 0.89, 0.316], ["O", "9b", 0.1881, 0.0732, 0.6671]], "relaxed_in": "r²SCAN+U (U = 2.4 eV on Ni)", "starting_structure": "a measured one from the Crystallography Open Database"}, "values": {"conductivity_W_per_m_K": 1.8, "conductivity_by_axis_W_per_m_K": {"a": 1.4, "b": 1.4, "c": 2.6}, "isotopically_pure_conductivity_W_per_m_K": 1.8, "conductivity_in_100_nm_grains_W_per_m_K": 1.6, "conductivity_by_axis_within_one_100_nm_grain_W_per_m_K": {"a": 1.2, "b": 1.2, "c": 2.5}, "frequency_below_which_heat_is_carried_in_100_nm_grains_cm-1": {"50%": 77, "90%": 698}, "percent_of_heat_by_the_lowest_three_branches_in_100_nm_grains": 59, "lattice_thermal_diffusivity_mm2_per_s": 0.76, "isochoric_heat_capacity_MJ_per_m3_K": 2.41, "heat_carriers": {"median_free_path_nm": 5.7, "median_speed_km_per_s": 3.1, "median_lifetime_ps": 2.0, "percent_of_heat_capacity_that_carries_half_the_heat": 1.2}, "frequency_below_which_heat_is_carried_cm-1": {"50%": 69, "90%": 582}, "percent_of_heat_by_frequency_cm-1": {"0 to 100": 65, "100 to 200": 11, "200 to 300": 7, "300 to 400": 1, "400 to 500": 2, "500 to 600": 4, "600 to 700": 1, "700 to 800": 2, "800 to 900": 1, "900 to 1000": 3, "over 1000": 2}, "percent_of_heat_by_branch": {"1": 23, "2": 22, "3": 19, "4": 2, "5": 4, "6": 2, "7 to 42": 29}, "modes_that_carry_the_most_heat": [{"branch": 3, "at": "q = (1/5, 0, 0)", "equivalent_wavevectors": 6, "frequency_cm-1": 43, "speed_km_per_s": 5.1, "lifetime_ps": 8.5, "percent_of_heat": 6.6}, {"branch": 1, "at": "q = (1/5, 0, 0)", "equivalent_wavevectors": 6, "frequency_cm-1": 25, "speed_km_per_s": 3.2, "lifetime_ps": 14, "percent_of_heat": 4.4}, {"branch": 2, "at": "q = (1/5, 0, 0)", "equivalent_wavevectors": 6, "frequency_cm-1": 29, "speed_km_per_s": 3.7, "lifetime_ps": 9.9, "percent_of_heat": 4.1}, {"branch": 2, "at": "q = (1/5, 0, 1/7)", "equivalent_wavevectors": 6, "frequency_cm-1": 38, "speed_km_per_s": 3.5, "lifetime_ps": 11, "percent_of_heat": 3.3}, {"branch": 2, "at": "q = (0, 1/5, 1/7)", "equivalent_wavevectors": 6, "frequency_cm-1": 39, "speed_km_per_s": 3.4, "lifetime_ps": 9.5, "percent_of_heat": 2.8}, {"branch": 1, "at": "q = (0, 1/5, 1/7)", "equivalent_wavevectors": 6, "frequency_cm-1": 36, "speed_km_per_s": 3.4, "lifetime_ps": 8.8, "percent_of_heat": 2.5}, {"branch": 3, "at": "q = (1/5, 0, 1/7)", "equivalent_wavevectors": 6, "frequency_cm-1": 58, "speed_km_per_s": 5.4, "lifetime_ps": 2.9, "percent_of_heat": 2.1}, {"branch": 3, "at": "q = (0, 1/5, 1/7)", "equivalent_wavevectors": 6, "frequency_cm-1": 57, "speed_km_per_s": 5.4, "lifetime_ps": 2.7, "percent_of_heat": 2.0}], "heat_capacity_weighted_anharmonic_linewidth_percent_of_frequency": 3.8, "cubic_forces_at_classical_thermal_displacements_percent_of_harmonic": 19, "four_phonon_percent_of_heat_carrying_phonons_scattering": 18, "tunnelling_percent_of_conductivity": 22}, "ground_state": {"method": "r²SCAN+U", "program": "dft", "energy_above_hull_meV_per_atom": 0, "magnetic_order": "ferromagnetic", "kind_of_order_is_decided_in_this_method": false}, "notes_on_the_results": {"notes": ["The conductivity would be 20% higher without four-phonon scattering, and unchanged in the relaxation-time approximation.", "Our own correction for the longest sound waves, which phono3py's mesh samples poorly, gives 11% of the conductivity.", "The grains' walls are taken to scatter every phonon. The conductivity in grains includes 0.40 W/(m K) of tunnelling, which was calculated again with the walls' scattering added to the modes' widths. The values by axis within one grain include tunnelling.", "Tunnelling isn't calculated again for the mean values without four-phonon scattering and with one isotope of each element, but is held at 0.40 W/(m K).", "By the fitted force constants, the lowest optical mode at Γ is 92 cm⁻¹, moving the atoms mostly perpendicular to c, with 76% of its kinetic energy on K and 15% on O; and the lowest mode of the waves that double the cell, at q = (0, 0, 3/2) ≡ (0, 1, 1/2), is 40 cm⁻¹, moving the atoms mostly perpendicular to c, with 64% of its kinetic energy on O (31% on O2 and 20% on O1) and 32% on P. A mode can be low because its atoms are heavy, so these shares needn't show which atom is held most loosely.", "A separate calculation of its harmonic spectrum, by frozen waves, found no imaginary mode at its own wavevectors.", "The remaining notes are on the crystal's structure and ground state.", "The magnetic order is undecided, since the lowest states are too close to rank with confidence."]}, "run_times": {"this_property": ["Drawing of randomly displaced supercells: 2 s on 4 vCPUs (AMD EPYC).", "r²SCAN+U single point, 92 runs (spin-polarised): from 6 s (56 atoms, 4 k-points) to 27 s (70 atoms, 9 k-points) on 16 vCPUs (AMD EPYC), summing to 22 min.", "r²SCAN+U single point, 12 runs (spin-polarised): from 25 s (56 atoms, 2 k-points) to 30 s (42 atoms, 4 k-points) on 4 vCPUs (AMD EPYC), summing to 5.6 min.", "PBEsol+U single point, 2 runs (14 atoms, spin-polarised): 9 s (54 k-points) and 27 s (6×6×6 k-mesh) on 4 vCPUs (AMD EPYC).", "PBEsol+U relaxation (14 atoms, 54 k-points, spin-polarised, 6 steps): 10 s on 16 vCPUs (AMD EPYC).", "PBEsol+U single point with band energies, 2 runs (14 atoms, 6×6×6 k-mesh, spin-polarised): 13 s (bands at 21 k-points) and 15 s (bands at 45 k-points) on 16 vCPUs (AMD EPYC).", "PBEsol+U DFPT permittivity and Born charges with their ground state (14 atoms, 54 k-points, further k-points of its own for the field's response, spin-polarised): 19 s on 16 vCPUs (AMD EPYC).", "phono3py and FourPhonon, phonon Boltzmann transport with three-phonon scattering and randomly sampled four-phonon processes, after a fit of force constants to given forces (14 atoms, 525 three-phonon q-points): 5.1 min on 16 vCPUs (AMD EPYC).", "Together these used 7.9 vCPU-hours."]}}